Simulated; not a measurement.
{"formula": "Sr3MgPtO6", "space_group": "R-3c", "property": "point defect", "of": {"defect": "O vacancy"}, "method": {"name": "r²SCAN supercell at one k-point, searched from several starting structures in PBEsol, corrected for its size, and set against HSE06's band edges", "program": "VASP 6.6.1, with our DFT code for the band edges and the permittivity, and pydefect 0.10.1 for the correction", "known_error": "Seven anion vacancies' levels were 0.6 eV from measured ones on average; formation energies were 0.5 eV off for Schottky and Frenkel pairs, nearly all in halides, and a like calculation of neutral oxygen vacancies was 0.8 eV off."}, "notes": ["Charges from +2 to 0 were calculated, in a supercell of 66 atoms whose images lie 9.6 Å apart. There, at one mean-value k-point, away from Γ, VASP relaxed six defect structures with PBEsol, and then, with r²SCAN, the best at each charge that the defect held. A relaxation stops, often at its first step in the second functional, once it is predicted to gain under 4 meV more in the first or 8 meV in the second, and that gain is counted. One that runs out of steps may have up to 50 meV left. The size correction (after Kumagai and Oba) uses a static permittivity of 11.6 to 11.9 by axis.", "The remaining notes are on the crystal's structure and ground state.", "In our tests on compounds of Rh, Ir, Pd, Pt or Au with oxygen or a halogen, the gap in r²SCAN was typically 30 to 50% narrower than HSE06's, which may itself be too wide."], "caution": "Some of these results are doubtful; see the notes after them.", "structure": {"cell": {"a": 9.637, "c": 11.114}, "sites": [["Sr", "18e", 0.3655, 0, 0.25], ["Mg", "6a", 0, 0, 0.25], ["Pt", "6b", 0, 0, 0], ["O", "36f", 0.0211, 0.1724, 0.3841]], "relaxed_in": "r²SCAN", "starting_structure": "a measured one from the Crystallography Open Database"}, "values": {"host_band_gap_eV": 4.49, "stable_charges": [2, 1, 0], "further_charges_may_be_stable": true, "transition_levels": [{"charges": "+2/+1", "above_valence_band_eV": 0.41, "below_conduction_band_eV": 4.08}, {"charges": "+1/0", "above_valence_band_eV": 1.43, "below_conduction_band_eV": 3.06}], "formation_energy_with_fermi_level_at_valence_band_top_eV": {"+2": -0.12, "+1": 0.29, "0": 1.72}, "formation_energy_with_fermi_level_in_mid_gap_eV": 1.72, "growth_for_these_energies": {"favours_the_defect": "most", "chemical_potentials_from_elements_at_0_K_eV": {"O": -1.82}, "in_equilibrium_with": ["elemental Pt", "solid MgO from the Materials Project", "solid SrO from the Materials Project"]}, "opposite_growth": {"chemical_potentials_from_elements_at_0_K_eV": {"O": -1.1}, "in_equilibrium_with": ["O₂ gas at 1000 K and 1 bar"], "adds_to_formation_energy_eV": 0.72}, "unpaired_electrons": {"+2": 0, "+1": 1, "0": 0}, "capture_of_a_carrier": {"charge_before": 1, "captures": "electron", "zero_phonon_line_eV": 3.06, "relaxation_energy_eV": 0.94, "mean_phonon_energy_meV": 50, "huang_rhys_factor": 19.0, "classical_barrier_to_nonradiative_capture_eV": 1.2, "emission_peak_if_radiative_eV": 2.12, "emission_width_at_300_K_eV": 0.59}}, "ground_state": {"method": "r²SCAN", "program": "our DFT code", "energy_above_hull_meV_per_atom": 0, "magnetic_order": "none"}, "notes_on_the_results": {"notes": ["Aligned by the mean electrostatic potential, HSE06's valence-band top lies 0.89 eV below r²SCAN's, and its conduction-band bottom 0.49 eV above r²SCAN's, whose gap is 3.11 eV with the supercell's settings. These values leave out spin–orbit coupling, which narrows the ground state's gap by 0.07 eV. Unless it is said below, a deep level stays put while those edges move, so its depth changes by that edge's shift.", "At a charge of +2, its nearest Pt (at first 2.03 Å away) moves by under 0.05 Å on average, its nearest Mg (at first 2.16 Å away) moves about 0.3 Å outwards, and its nearest Sr (at first 2.47 Å away) moves about 0.15 Å outwards. At a charge of +1, with one unpaired electron and 83% of the atoms' spin on one Pt and one O, its nearest Pt (at first 2.03 Å away) moves about 0.15 Å inwards, its nearest Mg (at first 2.16 Å away) moves about 0.25 Å outwards, and its nearest Sr (at first 2.47 Å away) moves about 0.1 Å outwards. At a charge of 0, its nearest Pt (at first 2.03 Å away) moves about 0.3 Å inwards, its nearest Mg (at first 2.16 Å away) moves about 0.2 Å outwards, and its nearest Sr (at first 2.47 Å away) moves about 0.1 Å outwards.", "At a charge of +1 the defect can capture an electron from the conduction-band bottom, which frees 3.06 eV. The atoms then move, by 2.9 amu^½ Å in mass-weighted distance, and give 0.94 eV to phonons, so the emission peaks at 2.12 eV. Of that relaxation, 0.30 eV is the correction for the cell's size, mostly for the ions' polarisation beyond it. The motion and its forces are only those within the cell. By the forces that set off that motion, the phonons' mean energy is 50 meV, and so the Huang–Rhys factor is 19. That makes the band 0.51 eV wide at half its height in the cold, and 0.59 eV at 300 K. The two states' parabolas cross 1.2 eV up, which is the classical barrier to capture without light. Any error in HSE06's gap passes into these energies. Stiff modes rule the phonons' mean energy, so the Huang–Rhys factor is a lower bound. The electron is taken from its band's edge, though by this method it first traps itself in this crystal, by 1.21 eV, which would lower the zero-phonon line by as much. In our tests in GaN, this method's emission peaks were 0.15 to 0.9 eV too low.", "No run was made at a negative charge, since the search stops where PBEsol shows no level of the defect's own for more electrons, so such a state isn't ruled out.", "O₂ is taken as no richer than at 1000 K and 1 bar, and all else is at 0 K. With the Fermi level less than 0.06 eV above the valence-band top its energy is below zero, so it would form until it had pushed the Fermi level back.", "The level (+2/+1) lies inside r²SCAN's own valence band, and would leave the gap if it moved with that edge to HSE06's. By this method, the last hole at a charge of +2 is bound hardly more deeply, if at all, than one that traps itself in the perfect crystal, which gains 0.37 eV with its self-interaction avoided. So it may belong or pass to the host, and that charge may not be stable. In such a compound of Pt, HSE06's gap may be too wide as well as too narrow, and the levels' depths err with it. The edges' error also passes into the formation energies of charged states, and of those with a shallow or localised carrier."]}, "run_times": {"this_property": ["Our DFT code, r²SCAN single point (22 atoms, 32 k-points): 12 s on 4 vCPUs (AMD EPYC).", "Our DFT code, HSE06 single point with band energies (22 atoms, 3×3×3 k-mesh, bands at 3 k-points): 65 s on 16 vCPUs (AMD EPYC).", "Our DFT code, r²SCAN single point with band energies (22 atoms, 80 k-points, bands at 4 k-points): 21 s on 4 vCPUs (AMD EPYC).", "Our DFT code, r²SCAN DFPT Γ-point phonons, permittivity and Born charges with their ground state (22 atoms, 32 k-points, further k-points of its own for the field's response): 38 s on 16 vCPUs (AMD EPYC).", "pydefect, finite-size charge corrections, 7 runs: 2 to 3 s each on 4 vCPUs (AMD EPYC), summing to 16 s.", "Its runs, timed or not, include those on the perfect crystal, and any on an element, but not those behind its hull of competing phases."]}}